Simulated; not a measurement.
{"material": "amorphous Hf₀.₈Sc₀.₂O₁.₉ on GaN", "family": "amorphous insulators on GaN and silicon carbide", "design": {"channel": "GaN", "host": "Hf", "guest": "Sc", "share": 0.2, "nitrogen": 0}, "what": "one cell of amorphous Hf₀.₈Sc₀.₂O₁.₉", "formula": "Hf24Sc6O57", "method": "Quenched from the melt with the learned potential PET-MAD, which also gave the vibrations, and relaxed with its cell in r²SCAN (our DFT code). The gap with vibrations is from one snapshot, so its difference from the gap at rest is noisy. A gap is at Γ. It passes over one filled level for every 20 anions, and up to as many empty ones that are spread over fewer than ten atoms. The optical permittivity is from r²SCAN in VASP.", "check_against_measurements": {"summary": "Barriers for holes were compared with 18 photoemission values from three groups, mostly of simple oxides on GaN. A change of insulator within one group's values was 0.63 eV off, against 1.03 eV for predicting no change, but among the metal oxides alone it was hardly better than predicting no change. Barriers for electrons failed the same check (1.6 eV off, no better than no change), and oxynitrides, the interface's own dipole and the other properties are unchecked.", "properties": {"barrier for holes": {"bar": "missed, with an error in a change of 0.63 eV, where 0.5 was allowed and predicting no change gives 1.03", "least_change_taken_as_resolved": "0.65 eV"}}, "failed": {"barrier for electrons": "an error in a change of 1.63 eV, against a bar of 0.50 and 1.60 for predicting no change"}}, "known_limit": "Against 12 measured cases on GaN and SiC, ten of this method's conduction edges were within about 0.8 eV, as often high as low. MgO's was about 3 eV too low, and that of an oxide of Al and Ti 1.5 eV too high. So a change in the barrier for electrons between insulators was no better than predicting none.", "caveats": ["By our own rule, a cell is partly crystallised if its cations' strongest Bragg peak is over half a perfect crystal's. Glassy ones have 0.15 to 0.4 of it, and some lie between.", "The hybrid's gaps of these glasses can miss those of real films by about 2 eV either way. Silica's is 9.9 eV against a measured 8.9 (Afanas'ev and Stesmans, 2000), and MgO's barriers on GaN are 2.3 eV for holes and 0.1 for electrons, against a measured 1.2 and 2.8 (Supardan and colleagues, 2019)."], "quench_ps": 13.8, "partly_crystallised": false, "density_g_cm3": 8.113, "optical_permittivity_zz": 4.148, "gap_ev": {"r2scan": 4.562, "hse06": 5.666, "dielectric_dependent_pbe0": 6.342, "dielectric_dependent_pbe0_with_vibrations": 6.053}, "cations": {"Hf": {"anions_around": 6.292, "median_bond_angstrom": 2.113}, "Sc": {"anions_around": 6.0, "median_bond_angstrom": 2.104}}, "largest_force_left_ev_angstrom": 0.033, "structure_from_learned_potential": {"lattice_angstrom": [[10.414, 0.0, 0.0], [0.0, 10.414, 0.0], [0.0, 0.0, 10.414]], "sites_fractional": [["Hf", 0.9277, 0.1478, 0.525], ["O", 0.9072, 0.5663, 0.403], ["Hf", 0.2439, 0.5779, 0.755], ["Hf", 0.5946, 0.1985, 0.7307], ["O", 0.6791, 0.8546, 0.224], ["Hf", 0.0946, 0.3984, 0.0415], ["Sc", 0.105, 0.2809, 0.7309], ["O", 0.6924, 0.3665, 0.0798], ["O", 0.4193, 0.5914, 0.8741], ["Hf", 0.2348, 0.8163, 0.4741], ["Sc", 0.7742, 0.6827, 0.3055], ["O", 0.2672, 0.0212, 0.1102], ["Hf", 0.6544, 0.7654, 0.0353], ["O", 0.7085, 0.5952, 0.9097], ["O", 0.9239, 0.7566, 0.2047], ["O", 0.0847, 0.8571, 0.5941], ["O", 0.9898, 0.383, 0.8787], ["O", 0.3965, 0.7653, 0.3563], ["O", 0.6468, 0.5809, 0.4147], ["Hf", 0.8454, 0.9566, 0.269], ["O", 0.9593, 0.4732, 0.1547], ["Hf", 0.3217, 0.6304, 0.0578], ["O", 0.9383, 0.2931, 0.3918], ["O", 0.5112, 0.2688, 0.2335], ["O", 0.8093, 0.8755, 0.9933], ["Sc", 0.0551, 0.6157, 0.2545], ["Hf", 0.4597, 0.8865, 0.7463], ["O", 0.2461, 0.4016, 0.7089], ["O", 0.2672, 0.2872, 0.0622], ["O", 0.8424, 0.8149, 0.4318], ["O", 0.318, 0.6645, 0.5907], ["Hf", 0.8244, 0.4172, 0.5101], ["O", 0.4829, 0.0407, 0.3642], ["O", 0.6199, 0.3892, 0.7565], ["Sc", 0.8687, 0.3106, 0.216], ["Hf", 0.3354, 0.3548, 0.2352], ["O", 0.7209, 0.1321, 0.8879], ["Hf", 0.4137, 0.9306, 0.2178], ["O", 0.5468, 0.7823, 0.5906], ["O", 0.8319, 0.8204, 0.6826], ["O", 0.2472, 0.9658, 0.3473], ["O", 0.8256, 0.5651, 0.6401], ["O", 0.1921, 0.5432, 0.9416], ["O", 0.6747, 0.6101, 0.1582], ["O", 0.0002, 0.0422, 0.3744], ["Hf", 0.4728, 0.6408, 0.4734], ["Hf", 0.3275, 0.1136, 0.4857], ["O", 0.7631, 0.0452, 0.4366], ["Sc", 0.7048, 0.8855, 0.5505], ["O", 0.3253, 0.9513, 0.5942], ["O", 0.5882, 0.841, 0.8736], ["O", 0.7332, 0.2422, 0.5728], ["O", 0.4424, 0.0742, 0.7972], ["O", 0.4271, 0.4794, 0.3616], ["O", 0.4992, 0.2661, 0.9339], ["O", 0.5007, 0.0445, 0.0773], ["Hf", 0.3474, 0.135, 0.9633], ["O", 0.9576, 0.6558, 0.9515], ["O", 0.2453, 0.2218, 0.3391], ["Hf", 0.8179, 0.9638, 0.8155], ["O", 0.7679, 0.1288, 0.195], ["O", 0.943, 0.0741, 0.706], ["O", 0.1707, 0.7414, 0.1226], ["Sc", 0.6206, 0.1809, 0.4082], ["O", 0.0175, 0.9143, 0.8655], ["O", 0.2107, 0.5025, 0.1894], ["O", 0.1092, 0.6864, 0.4226], ["O", 0.282, 0.8494, 0.8162], ["Hf", 0.1456, 0.9783, 0.7362], ["Hf", 0.9548, 0.7033, 0.5623], ["O", 0.1535, 0.139, 0.5896], ["O", 0.0551, 0.6141, 0.7125], ["Hf", 0.595, 0.4598, 0.2448], ["Hf", 0.5651, 0.4647, 0.9195], ["Hf", 0.1237, 0.091, 0.2285], ["O", 0.4498, 0.4854, 0.1033], ["Hf", 0.0113, 0.8169, 0.0317], ["O", 0.1885, 0.1387, 0.8503], ["O", 0.9938, 0.9828, 0.1394], ["O", 0.4539, 0.7746, 0.0962], ["O", 0.033, 0.2369, 0.1386], ["Hf", 0.6394, 0.1785, 0.0572], ["O", 0.7153, 0.3521, 0.3479], ["O", 0.6573, 0.0095, 0.6851], ["O", 0.9588, 0.331, 0.621], ["Hf", 0.8875, 0.5434, 0.826], ["O", 0.4805, 0.2044, 0.5583]]}, "structure_after_r2scan": {"lattice_angstrom": [[10.321, 0.217, 0.075], [0.217, 10.505, 0.109], [0.075, 0.109, 10.324]], "sites_fractional": [["Hf", 0.9218, 0.1484, 0.5243], ["O", 0.9117, 0.5673, 0.4047], ["Hf", 0.2415, 0.5627, 0.7533], ["Hf", 0.5887, 0.2027, 0.7285], ["O", 0.6639, 0.8585, 0.229], ["Hf", 0.0993, 0.3986, 0.0443], ["Sc", 0.0968, 0.2768, 0.7343], ["O", 0.6915, 0.3683, 0.0715], ["O", 0.4156, 0.5937, 0.866], ["Hf", 0.2359, 0.8154, 0.4766], ["Sc", 0.7696, 0.6836, 0.3114], ["O", 0.2784, 0.0177, 0.113], ["Hf", 0.6585, 0.7651, 0.0339], ["O", 0.7014, 0.5942, 0.9084], ["O", 0.9161, 0.7549, 0.2031], ["O", 0.0874, 0.853, 0.6015], ["O", 0.9922, 0.3858, 0.8831], ["O", 0.4074, 0.7619, 0.3599], ["O", 0.6533, 0.5694, 0.4226], ["Hf", 0.846, 0.956, 0.2657], ["O", 0.9592, 0.4719, 0.1568], ["Hf", 0.3225, 0.635, 0.0514], ["O", 0.9404, 0.2951, 0.3938], ["O", 0.5167, 0.269, 0.2306], ["O", 0.8053, 0.8881, 0.0055], ["Sc", 0.0535, 0.6123, 0.2582], ["Hf", 0.4608, 0.8889, 0.7498], ["O", 0.2462, 0.3875, 0.7143], ["O", 0.2753, 0.2884, 0.0651], ["O", 0.8386, 0.8154, 0.4296], ["O", 0.3162, 0.6579, 0.5926], ["Hf", 0.8184, 0.4223, 0.5101], ["O", 0.4898, 0.039, 0.3705], ["O", 0.6149, 0.3948, 0.7446], ["Sc", 0.8717, 0.308, 0.2143], ["Hf", 0.3377, 0.3544, 0.2396], ["O", 0.7201, 0.1355, 0.8807], ["Hf", 0.4348, 0.9275, 0.2221], ["O", 0.5461, 0.7803, 0.5931], ["O", 0.8309, 0.8239, 0.6795], ["O", 0.2555, 0.965, 0.3509], ["O", 0.8239, 0.5707, 0.6394], ["O", 0.1901, 0.5456, 0.9426], ["O", 0.6791, 0.612, 0.1627], ["O", 0.9984, 0.0387, 0.3736], ["Hf", 0.4778, 0.6356, 0.4817], ["Hf", 0.3274, 0.1107, 0.4876], ["O", 0.763, 0.0473, 0.4336], ["Sc", 0.6986, 0.8908, 0.5473], ["O", 0.3248, 0.9476, 0.5983], ["O", 0.6065, 0.8477, 0.8666], ["O", 0.7295, 0.2434, 0.5692], ["O", 0.4409, 0.0762, 0.7961], ["O", 0.4296, 0.4806, 0.3612], ["O", 0.4983, 0.2675, 0.9256], ["O", 0.5104, 0.0458, 0.0765], ["Hf", 0.3467, 0.1334, 0.9639], ["O", 0.9439, 0.6626, 0.9468], ["O", 0.2466, 0.2195, 0.3384], ["Hf", 0.8106, 0.9623, 0.8158], ["O", 0.7731, 0.1296, 0.1891], ["O", 0.938, 0.0742, 0.7065], ["O", 0.1671, 0.7376, 0.121], ["Sc", 0.6182, 0.1844, 0.4072], ["O", 0.0113, 0.9107, 0.8633], ["O", 0.2104, 0.5012, 0.1903], ["O", 0.109, 0.6968, 0.4181], ["O", 0.2867, 0.86, 0.8308], ["Hf", 0.1427, 0.9788, 0.7389], ["Hf", 0.9549, 0.7064, 0.5629], ["O", 0.1495, 0.1371, 0.591], ["O", 0.0545, 0.6084, 0.7111], ["Hf", 0.5961, 0.4619, 0.2405], ["Hf", 0.5642, 0.464, 0.913], ["Hf", 0.1278, 0.084, 0.229], ["O", 0.4506, 0.4879, 0.0993], ["Hf", 0.0076, 0.8143, 0.0306], ["O", 0.1824, 0.135, 0.8566], ["O", 0.0029, 0.9768, 0.1409], ["O", 0.4582, 0.7732, 0.089], ["O", 0.0389, 0.2339, 0.1366], ["Hf", 0.6405, 0.1816, 0.0543], ["O", 0.7168, 0.3504, 0.3436], ["O", 0.652, 0.0152, 0.679], ["O", 0.9487, 0.3316, 0.6265], ["Hf", 0.8854, 0.5448, 0.8255], ["O", 0.4736, 0.2082, 0.5553]]}, "run_times": ["r²SCAN and HSE06 on the channel's crystal in our DFT code (4 atoms): 11 s on 16 vCPUs (Intel Xeon).", "melt, quench and vibrations of the glass with PET-MAD, 6 runs (87 atoms): 2,039 to 2,196 s each on 4 vCPUs (AMD EPYC).", "r²SCAN relaxation of the glass in our DFT code, 6 runs (87 atoms): 123 to 295 s each on 16 vCPUs (AMD EPYC, Intel Xeon).", "levels of the glass in our DFT code, once with HSE06 and twice with dielectric-dependent PBE0, 6 runs (87 atoms): 292 to 955 s each on 16 vCPUs (AMD EPYC, Intel Xeon).", "melt and quench of the insulator on the channel with PET-MAD, 10 runs (293 atoms): 838 to 5,181 s each on 16 vCPUs (AMD EPYC, Intel Xeon).", "r²SCAN relaxation of the stack in our DFT code, 10 runs (383 atoms): 419 to 1,387 s each on 16 vCPUs (AMD EPYC, Intel Xeon)."]}